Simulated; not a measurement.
{"title": "Ga(C₂H₅)₃(g) + H* → Ga(C₂H₅)₂* + C₂H₆(g), at a surface Al atom on H-covered AlN(0001)", "sort": "exchange with a surface group", "process": "epitaxy on AlN from the vapour, or its doping, pretreatment or contamination", "equation": "Ga(C₂H₅)₃(g) + H* → Ga(C₂H₅)₂* + C₂H₆(g)", "surface": "H-covered AlN(0001): the face that ends in Al. Three top atoms in four bear H. The site is a surface Al atom. In the equation, * marks a group on the surface.", "molecules": ["triethylgallium"], "series": [{"series": "exchange with a surface group, as the reaction changes (crystal: AlN; face: (0001); cover of the other sites: H; at a surface Al atom, with one top atom in four uncovered)", "what_changes": "the reaction", "here": "Ga(C₂H₅)₃(g) + H* → Ga(C₂H₅)₂* + C₂H₆(g)"}, {"series": "exchange with a surface group, as the crystal changes (reaction: Ga(C₂H₅)₃(g) + H* → Ga(C₂H₅)₂* + C₂H₆(g); face: (0001); cover of the other sites: H)", "what_changes": "the crystal", "here": "AlN, at a surface Al atom, with one top atom in four uncovered"}, {"series": "exchange with a surface group, as the face changes (reaction: Ga(C₂H₅)₃(g) + H* → Ga(C₂H₅)₂* + C₂H₆(g); crystal: AlN; cover of the other sites: H)", "what_changes": "the face", "here": "(0001), at a surface Al atom, with one top atom in four uncovered"}], "method": {"slab": "The slab has 8 atomic layers, and was built at the bulk's r²SCAN+rVV10 lattice constants. Its lowest two layers are held, as is the underside's ending of H on three dangling bonds in four and BF₃ on the fourth. The top's reconstruction and cover were chosen, and weren't tested against others. For this record DFT relaxed all but the 45 held atoms of the slab's 126 (Al₄₈B₃N₄₈H₁₈F₉), in a periodic cell of 10.75 by 10.75 Å at 120° (1.00 nm²) that is 30 Å high.", "dft": "Plane-wave PAW DFT in our DFT code, with a cutoff of 570 eV (around which the plane waves fade out), a 2×2 mesh of k-points shifted from Γ by 0.5 and 0.5 of a step, Gaussian smearing of 0.02 eV and a dipole correction. Each gas is one molecule in a box, at the same cutoff. Structures were converged on r²SCAN+rVV10's own forces, to 0.03 eV/Å unless a doubt says otherwise, by our optimiser, in which a learned potential only chooses the next point. Each energy is then a single point with a search for lower electronic states, magnetic ones included. The values in HSE06-D3(BJ), rev-vdW-DF2, RPBE and ωB97M-V are such single points on r²SCAN+rVV10's structures, and not those methods' own minima or saddles. RPBE has no dispersion term, so can put a state that dispersion binds, as it does a large adsorbed molecule, far too high.", "search": "Paths were searched with the potential PET-MAD (PET-MAD-S 1.6, learned from r²SCAN without spin), with D3(BJ) added. From 1 choice of reacting atoms it relaxed 144 poses with the bonds half made, tried to climb from 27 of them to saddles, and drove the bonds from 26 other starts, and found 13 paths, repeats included. 2 of the lowest paths were then tried in DFT. The record gives one that runs downhill from the gas if there is one, and otherwise the lowest, preferring those without side reactions. Each saddle has a negative curvature in DFT, and was followed down on both sides. A lower path, or another reaction altogether, may exist. Any barrier between the gas and the path's start wasn't searched for in DFT.", "zero_point_terms": "They are harmonic, from the vibrations of 19 atoms at and around the reacting bonds, with all the others held. Each is for r²SCAN+rVV10's own states, and needn't suit a method whose value is between others. None is given for a value whose free molecule isn't wholly among those atoms.", "warnings": "The optimiser's points go through the program's interface for dynamics, which can warn of a trajectory's energy whenever the search jumps to an unrelated structure. A real change of electronic state at a given structure shows against its single point, and is then listed as a doubt."}, "known_errors": ["This sort of step hasn't been checked against measurements. Where 17 of our saddles' energies from the gas were set against experiments, mostly for small molecules on silicon and metals, r²SCAN+rVV10 was off by 0.38 eV on average (70% of their mean size), and too low in 16. On the same structures the error was 0.30 eV (55%) in rev-vdW-DF2, 0.28 eV (51%) in RPBE.", "In 94 random steps of this kind, a second search with two to four times the tries found a path more than 0.1 eV lower, or one with no barrier, in 6, where barriers averaged 1.0 eV. Six slower ones hadn't ended, and neither search can find a mechanism that wasn't among its routes.", "On our structures, mostly of non-metals, VASP's single points repeated 133 of r²SCAN+rVV10's barriers to 0.008 eV on average (1% of their mean size), and 159 reaction energies to 0.012 eV (1%). A finer k-mesh moved such values by under 0.01 eV on average (under 1%), and by 0.17 eV at most.", "Energies are electronic ones, extrapolated to no smearing, with no zero-point, thermal or entropy terms and no spin–orbit coupling. They hold for this slab and coverage, and the slab's size wasn't varied for this case."], "doubts": ["Some of these results are doubtful; see the notes after them."], "reacting_bonds": {"site_and_mechanism": "the molecule's C atom bonds to the surface group's H atom, and the rest of the molecule stays on the surface", "bonds_to_form": ["C128–H125"], "bonds_to_break": ["Ga127–C128", "Al6–H125"], "pairs_that_the_search_drew_together": ["Ga127–Al6"]}, "outcome": "Two saddles were found on the path.", "values": [{"quantity": "barrier, for a later part of the step", "definition": "The energy of saddle 2 less that of intermediate 1. It's the path's largest rise from a minimum to a later saddle.", "eV": {"r²SCAN+rVV10": 2.14, "HSE06-D3(BJ)": 2.16, "rev-vdW-DF2": 2.03, "RPBE": 2.08, "ωB97M-V": 2.47}, "agreement": "The slab's 4 methods with dispersion span 0.44 eV, or 21% of r²SCAN+rVV10's value.", "zero_point_term_to_add_eV": {"r²SCAN+rVV10": -0.13}}, {"quantity": "saddle's energy from the gas, for a later part of the step", "definition": "The energy of saddle 2 less that of the reactants apart. It's negative where the saddle lies below the gas's level.", "eV": {"r²SCAN+rVV10": -0.92, "HSE06-D3(BJ)": -1.17, "rev-vdW-DF2": -0.7, "RPBE": 0.88, "ωB97M-V": -0.58}, "agreement": "The slab's 4 methods with dispersion agree on the sign, and span 0.59 eV, or 64% of r²SCAN+rVV10's value. RPBE, without dispersion, has the opposite sign to r²SCAN+rVV10."}, {"quantity": "reverse barrier, for a part of the step, with further reactions", "definition": "The energy of saddle 2 less that of the path's end. It's the largest such rise on the way back from the path's end. It isn't that of the equation as written, since other bonds have changed too (in the path's end, Al10–C135, H119–Ga127 and H121–Ga127 formed, and Ga127–C135 parted).", "eV": {"r²SCAN+rVV10": 2.22, "HSE06-D3(BJ)": 2.29, "rev-vdW-DF2": 2.19, "RPBE": 2.27, "ωB97M-V": 2.57}, "agreement": "The slab's 4 methods with dispersion span 0.38 eV, or 17% of r²SCAN+rVV10's value.", "zero_point_term_to_add_eV": {"r²SCAN+rVV10": -0.21}}, {"quantity": "reaction energy, with further reactions", "definition": "The energy of the products apart less that of the reactants apart. It's negative where the step releases energy. The surface after was relaxed from this path's end, and may not be in its lowest form. It isn't that of the equation as written, since other bonds have changed too (in the surface after the step, Al10–C135, H119–Ga127 and H121–Ga127 formed, and Ga127–C135 parted).", "eV": {"r²SCAN+rVV10": -2.51, "HSE06-D3(BJ)": -2.74, "rev-vdW-DF2": -2.36, "RPBE": -1.6, "ωB97M-V": -2.46}, "agreement": "The slab's 4 methods with dispersion agree on the sign, and span 0.38 eV, or 15% of r²SCAN+rVV10's value. RPBE, without dispersion, has the same sign as r²SCAN+rVV10."}, {"quantity": "reaction energy to the lowest product found", "definition": "The same equation's energy, to the lowest product of a separate search over sites and conformers, which a learned potential proposed and DFT relaxed. No path to that product was calculated. This case's series take this value. In it Al6 is bonded to N17, N16, N20 and Ga127; Ga127 is bonded to H126, C135, C142 and Al6. It's also held by Al1–C142.", "eV": {"r²SCAN+rVV10": -1.94, "HSE06-D3(BJ)": -2.15, "rev-vdW-DF2": -1.75, "RPBE": -0.99, "ωB97M-V": -1.88}, "agreement": "The slab's 4 methods with dispersion agree on the sign, and span 0.40 eV, or 21% of r²SCAN+rVV10's value. RPBE, without dispersion, has the same sign as r²SCAN+rVV10."}, {"quantity": "reaction energy before anything leaves, with further reactions", "definition": "The energy of the path's end less that of the reactants apart. It isn't that of the equation as written, since other bonds have changed too (in the path's end, Al10–C135, H119–Ga127 and H121–Ga127 formed, and Ga127–C135 parted).", "eV": {"r²SCAN+rVV10": -3.14, "HSE06-D3(BJ)": -3.45, "rev-vdW-DF2": -2.89, "RPBE": -1.39, "ωB97M-V": -3.15}, "agreement": "The slab's 4 methods with dispersion agree on the sign, and span 0.56 eV, or 18% of r²SCAN+rVV10's value. RPBE, without dispersion, has the same sign as r²SCAN+rVV10."}, {"quantity": "desorption energy of what leaves, with further reactions", "definition": "The energy of the products apart less that of the path's end. It includes the surface's relaxation afterwards, and no barrier to it was searched for. It isn't that of the equation as written, since other bonds have changed too (in the surface after the step, Al10–C135, H119–Ga127 and H121–Ga127 formed, and Ga127–C135 parted; in the path's end, Al10–C135, H119–Ga127 and H121–Ga127 formed, and Ga127–C135 parted).", "eV": {"r²SCAN+rVV10": 0.64, "HSE06-D3(BJ)": 0.71, "rev-vdW-DF2": 0.53, "RPBE": -0.21, "ωB97M-V": 0.69}, "agreement": "The slab's 4 methods with dispersion agree on the sign, and span 0.18 eV, or 28% of r²SCAN+rVV10's value. RPBE, without dispersion, has the opposite sign to r²SCAN+rVV10.", "zero_point_term_to_add_eV": {"r²SCAN+rVV10": -0.04}}], "rate_constants": {"about": "log₁₀ of rates in s⁻¹ over one saddle at one site, by harmonic transition-state theory. Each takes its method's energies, and r²SCAN+rVV10's quantum vibrations of the atoms that the zero-point terms cover, with those under 50 cm⁻¹ raised to that. The spread is that of the methods with dispersion. It isn't the whole error, since tunnelling, other paths, anharmonic motion and the other atoms' entropy are left out. None is given where a barrier is too low for the theory, or from a molecule that the method binds by under 3kT. They haven't been checked against measurements, and aren't rates of growth or etching.", "tables": [{"of": "From intermediate 1 over saddle 2. That saddle is only a later part's, and an earlier one may lie higher.", "rates": [{"celsius": 1100, "log10_per_second": {"r²SCAN+rVV10": 6.1, "HSE06-D3(BJ)": 6.0, "rev-vdW-DF2": 6.5, "RPBE": 6.3, "ωB97M-V": 4.9}, "spread_in_decades": 1.6}, {"celsius": 1350, "log10_per_second": {"r²SCAN+rVV10": 7.3, "HSE06-D3(BJ)": 7.2, "rev-vdW-DF2": 7.6, "RPBE": 7.5, "ωB97M-V": 6.3}, "spread_in_decades": 1.3}, {"celsius": 1600, "log10_per_second": {"r²SCAN+rVV10": 8.2, "HSE06-D3(BJ)": 8.1, "rev-vdW-DF2": 8.5, "RPBE": 8.3, "ωB97M-V": 7.3}, "spread_in_decades": 1.2}]}]}, "states": {"about": "All of these are r²SCAN+rVV10's, unless a key names another method. An atom's number is its place in the cell, and a bonded neighbour is any atom within about 1.3 times the sum of the covalent radii, which at a saddle can be a mere contact. Energies count from the surface before the step, with any arriving gas far away. An imaginary wavenumber is from DFT's curvature along a direction that the optimiser's model gave, so its size is a lower limit. Stiff vibrations are the harmonic ones above 1300 cm⁻¹, of the atoms around the reacting bonds alone. A slab's gap and edges are those of the whole thin slab at its k-points, surface states and underside included, so they aren't the material's own. Those points omit Γ, so they can overstate even the slab's gap, and serve only to compare states. Where a molecule has no bound empty level, its LUMO is a state of its box. The dipole is the whole cell's, and is positive where its positive end is on top.", "in_order": [{"state": "the surface before the step", "is": "a minimum", "lengths_Å": {"Al6–H125": 1.58}, "stiff_vibrations_per_cm": [1947], "bonded_neighbours_Å": {"Al6": "H125 1.58, N17 1.91, N16 1.93, N20 1.93", "H125": "Al6 1.58"}, "bader_charges_e": {"Al6": 2.44, "H125": -0.74}, "gap_eV": {"r²SCAN+rVV10": 4.08, "HSE06-D3(BJ)": 4.86}, "band_edges_from_the_vacuum_eV": {"r²SCAN+rVV10": {"highest_filled": -8.15, "lowest_empty": -4.07}, "HSE06-D3(BJ)": {"highest_filled": -8.65, "lowest_empty": -3.79}}, "dipole_e_Å": -0.35}, {"state": "the arriving gas", "is": "a molecule of GaC₆H₁₅", "lengths_Å": {"Ga127–C128": 1.97}, "bonded_neighbours_Å": {"Ga127": "C128 1.97, C135 1.97, C142 1.97", "C128": "H133 1.10, H134 1.10, C129 1.53, Ga127 1.97"}, "bader_charges_e": {"Ga127": 1.27, "C128": -0.36}, "homo_lumo_gap_eV": {"r²SCAN+rVV10": 4.67, "HSE06-D3(BJ)": 5.41}}, {"state": "the path's start", "is": "a minimum", "energy_eV": -2.13, "lengths_Å": {"C128–H125": 2.94, "Ga127–C128": 2.52, "Al6–H125": 1.69, "Ga127–Al6": 3.37}, "other_bonds_since_the_reactants": "Al1–C128 and H125–Ga127 formed"}, {"state": "saddle 1", "is": "a saddle", "energy_eV": -1.88, "lengths_Å": {"C128–H125": 2.92, "Ga127–C128": 3.14, "Al6–H125": 1.69, "Ga127–Al6": 3.38}, "angles_deg": {"Ga127–C128–H125": 32, "Al6–H125–C128": 98}, "imaginary_wavenumber_per_cm": 30, "bonded_neighbours_Å": {"Al6": "H125 1.69, N16 1.86, N17 1.87, N20 1.88", "H125": "Al6 1.69, Ga127 1.70", "Ga127": "H125 1.70, C142 1.95, C135 1.95", "C128": "H134 1.10, H133 1.11, C129 1.53, Al1 2.00"}, "bader_charges_e": {"Al6": 2.46, "H125": -0.66, "Ga127": 1.26, "C128": -0.7}, "gap_eV": {"r²SCAN+rVV10": 3.54, "HSE06-D3(BJ)": 4.38}, "dipole_e_Å": 0.52, "other_bonds_since_the_reactants": "Al1–C128 formed"}, {"state": "intermediate 1", "is": "a minimum", "energy_eV": -3.06, "lengths_Å": {"C128–H125": 2.99, "Ga127–C128": 4.24, "Al6–H125": 1.7, "Ga127–Al6": 3.09}, "bonded_neighbours_Å": {"Al6": "H125 1.70, N16 1.86, N17 1.86, N20 1.89", "H125": "Al6 1.70, Ga127 1.71", "Ga127": "H125 1.71, H121 1.73, C142 1.95, C135 2.00", "C128": "H134 1.10, H133 1.10, C129 1.53, Al1 1.98"}, "bader_charges_e": {"Al6": 2.47, "H125": -0.65, "Ga127": 1.29, "C128": -0.71}, "gap_eV": {"r²SCAN+rVV10": 3.44, "HSE06-D3(BJ)": 4.29}, "dipole_e_Å": 0.49, "other_bonds_since_the_reactants": "Al1–C128, Al10–C135, H121–Ga127 and H125–Ga127 formed"}, {"state": "saddle 2", "is": "a saddle", "energy_eV": -0.92, "lengths_Å": {"C128–H125": 1.47, "Ga127–C128": 3.53, "Al6–H125": 2.32, "Ga127–Al6": 2.61}, "angles_deg": {"Ga127–C128–H125": 8, "Al6–H125–C128": 116}, "imaginary_wavenumber_per_cm": 1214, "bonded_neighbours_Å": {"Al6": "N16 1.90, N17 1.90, N20 1.91, Ga127 2.61", "H125": "none", "Ga127": "H121 1.88, C142 1.98, C135 2.07, Al6 2.61", "C128": "H133 1.11, H134 1.11, C129 1.52, Al1 2.06"}, "bader_charges_e": {"Al6": 2.33, "H125": 0.07, "Ga127": 0.52, "C128": -0.77}, "gap_eV": {"r²SCAN+rVV10": 2.82, "HSE06-D3(BJ)": 3.45}, "dipole_e_Å": 0.45, "other_bonds_since_the_reactants": "Al1–C128, Al10–C135, Al10–H141 and H121–Ga127 formed"}, {"state": "the path's end", "is": "a minimum", "energy_eV": -3.14, "lengths_Å": {"C128–H125": 1.09, "Ga127–C128": 3.49, "Al6–H125": 3.27, "Ga127–Al6": 2.54}, "bonded_neighbours_Å": {"Al6": "N20 1.90, N17 1.90, N16 1.93, Ga127 2.54", "H125": "C128 1.09", "Ga127": "H121 1.86, H119 1.96, C142 1.97, Al6 2.54", "C128": "H125 1.09, H134 1.10, H133 1.11, C129 1.53, Al1 2.45"}, "bader_charges_e": {"Al6": 2.35, "H125": 0.03, "Ga127": 0.34, "C128": -0.13}, "gap_eV": {"r²SCAN+rVV10": 3.25, "HSE06-D3(BJ)": 3.9}, "dipole_e_Å": 0.51, "other_bonds_since_the_reactants": "Al1–C128, Al10–C135, H119–Ga127 and H121–Ga127 formed, and Ga127–C135 parted"}, {"state": "the surface after the step", "is": "a minimum", "lengths_Å": {"Ga127–Al6": 2.53}, "stiff_vibrations_per_cm": [1424, 1444, 2964, 2999, 3027, 3073], "bonded_neighbours_Å": {"Al6": "N20 1.90, N17 1.90, N16 1.93, Ga127 2.53", "Ga127": "H121 1.88, H119 1.97, C142 1.96, Al6 2.53"}, "bader_charges_e": {"Al6": 2.34, "Ga127": 0.33}, "gap_eV": {"r²SCAN+rVV10": 3.02, "HSE06-D3(BJ)": 3.68}, "band_edges_from_the_vacuum_eV": {"r²SCAN+rVV10": {"highest_filled": -6.27, "lowest_empty": -3.25}, "HSE06-D3(BJ)": {"highest_filled": -6.65, "lowest_empty": -2.97}}, "dipole_e_Å": 0.24, "other_bonds_since_the_reactants": "Al10–C135, H119–Ga127 and H121–Ga127 formed, and Ga127–C135 parted"}, {"state": "the leaving gas", "is": "a molecule of C₂H₆", "lengths_Å": {"C128–H125": 1.09}, "bonded_neighbours_Å": {"H125": "C128 1.09", "C128": "H125 1.09, H133 1.09, H134 1.09, C129 1.52"}, "bader_charges_e": {"H125": -0.02, "C128": 0.06}, "homo_lumo_gap_eV": {"r²SCAN+rVV10": 8.37, "HSE06-D3(BJ)": 8.77}}]}, "structures": {"about": "Positions in Å of the reacting groups and the atoms that hold them, with the vacuum along +z. The slab is periodic in its plane, so two bonded atoms may be printed a cell apart. The minima and saddles are r²SCAN+rVV10's.", "the path's start": "Al1 3.58 -0.01 16.19; Al6 3.57 3.09 16.05; Al10 3.58 6.22 15.71; N16 4.48 1.56 15.50; N17 1.80 3.10 15.46; N20 4.48 4.65 15.47; H119 6.40 1.60 17.70; H121 6.20 4.60 17.74; H125 3.54 3.20 17.74; Ga127 3.52 2.52 19.37; C128 3.60 0.29 18.18; C129 3.55 -0.75 19.30; H130 2.65 -1.37 19.21; H131 4.41 -1.41 19.24; H132 3.54 -0.30 20.29; H133 2.68 0.92 18.21; H134 4.53 0.89 18.26; C135 1.73 2.58 20.18; C136 1.78 3.21 21.57; H137 0.81 3.14 22.06; H138 2.51 2.71 22.22; H139 2.05 4.26 21.53; H140 1.06 3.13 19.52; H141 1.36 1.56 20.21; C142 5.26 2.84 20.19; C143 5.34 4.25 20.79; H144 6.30 4.42 21.27; H145 5.23 5.02 20.02; H146 4.56 4.42 21.54; H147 5.39 2.08 20.97; H148 6.05 2.69 19.45", "saddle 1": "Al1 3.58 -0.01 16.23; Al6 3.60 3.08 16.00; Al10 3.57 6.22 15.69; N16 4.50 1.54 15.48; N17 1.81 3.10 15.48; N20 4.48 4.65 15.45; H119 6.45 1.65 17.68; H121 6.08 4.60 17.74; H125 3.80 3.15 17.67; Ga127 4.13 3.17 19.33; C128 3.63 0.29 18.20; C129 3.49 -0.80 19.27; H130 2.53 -1.31 19.20; H131 4.28 -1.55 19.16; H132 3.57 -0.38 20.28; H133 2.85 1.05 18.37; H134 4.61 0.78 18.33; C135 2.65 4.21 20.07; C136 2.78 4.41 21.58; H137 1.95 5.00 21.96; H138 2.78 3.46 22.11; H139 3.70 4.93 21.85; H140 2.61 5.17 19.54; H141 1.73 3.70 19.79; C142 5.68 2.44 20.26; C143 6.70 3.52 20.64; H144 7.48 3.09 21.27; H145 7.17 3.95 19.76; H146 6.24 4.34 21.20; H147 5.25 1.98 21.16; H148 6.15 1.64 19.68", "saddle 2": "Al1 3.58 0.00 16.11; Al6 3.62 3.11 16.11; Al10 3.58 6.21 16.00; N16 4.49 1.55 15.46; N17 1.82 3.10 15.49; N20 4.47 4.68 15.42; H119 6.31 1.61 17.70; H121 6.06 4.45 17.69; H125 3.78 2.01 18.15; Ga127 4.41 3.97 18.44; C128 3.61 0.55 18.10; C129 3.47 -0.21 19.40; H130 2.53 -0.77 19.41; H131 4.29 -0.93 19.50; H132 3.49 0.44 20.28; H133 2.68 1.08 17.85; H134 4.64 0.90 17.90; C135 3.69 5.90 18.26; C136 3.39 6.55 19.62; H137 3.02 7.57 19.51; H138 2.63 5.97 20.15; H139 4.29 6.56 20.23; H140 4.45 6.57 17.81; H141 2.70 5.94 17.75; C142 5.10 3.58 20.25; C143 6.43 4.28 20.54; H144 6.76 4.11 21.57; H145 7.22 3.92 19.88; H146 6.37 5.36 20.38; H147 4.34 3.90 20.96; H148 5.21 2.50 20.36", "the path's end": "Al1 3.58 -0.02 15.92; Al6 3.64 3.13 16.11; Al10 3.57 6.22 16.21; N16 4.48 1.52 15.45; N17 1.83 3.11 15.50; N20 4.48 4.69 15.43; H119 6.14 1.80 17.72; H121 6.22 4.38 17.69; H125 3.20 0.99 18.54; Ga127 4.91 3.21 18.31; C128 3.58 -0.02 18.37; C129 3.86 -0.77 19.67; H130 4.24 -1.77 19.45; H131 4.61 -0.24 20.26; H132 2.94 -0.86 20.25; H133 2.79 -0.58 17.85; H134 4.55 0.04 17.84; C135 3.75 6.30 18.19; C136 2.81 5.70 19.24; H137 1.82 6.13 19.17; H138 2.68 4.62 19.13; H139 3.19 5.88 20.25; H140 4.78 5.99 18.41; H141 3.79 7.38 18.37; C142 5.37 3.25 20.22; C143 6.27 4.41 20.62; H144 6.47 4.41 21.70; H145 7.23 4.37 20.11; H146 5.82 5.38 20.38; H147 4.43 3.28 20.77; H148 5.85 2.29 20.46"}, "notes_on_the_results": {"doubts": ["Off the path, the search met a minimum at -2.17 eV in r²SCAN+rVV10, in which bonds have already changed (Al1–C142 and H125–Ga127 formed, and Ga127–C142 parted). So there may be an easier way, and no value counts from it.", "At the path's start Ga127–C128 parted already. No saddle was located for that, and one may lie higher.", "By the path's end, Al10–C135, H119–Ga127 and H121–Ga127 formed, and Ga127–C135 parted too. The equation doesn't show that, and the energies include it."]}, "run_times": ["relaxations with the learned potential PET-MAD and D3(BJ) (126 atoms): 29 s on 8 vCPUs (Intel Xeon).", "search for the step's paths with the learned potential PET-MAD and D3(BJ), 2 runs (148 atoms): 6,547 to 9,793 s each on 16 vCPUs (AMD EPYC, Intel Xeon).", "r²SCAN+rVV10 relaxation in our DFT code, with the learned potential PET-MAD choosing the steps, 14 runs (126 to 148 atoms): 83 to 840 s each on 16 vCPUs (AMD EPYC, AMD EPYC 9755, Intel Xeon).", "r²SCAN+rVV10 single point in our DFT code, with a search for lower electronic states, 19 runs (126 to 148 atoms): 98 to 740 s each on 16 vCPUs (AMD EPYC, Intel Xeon).", "r²SCAN+rVV10 relaxation of a molecule in our DFT code, with the learned potential PET-MAD choosing the steps, 2 runs (8 to 22 atoms): 34 to 243 s each on 8 vCPUs (Intel Xeon).", "r²SCAN+rVV10 single point of a molecule in our DFT code, with a search for lower electronic states, 2 runs (8 to 22 atoms): 21 to 58 s each on 8 vCPUs (AMD EPYC, Intel Xeon).", "r²SCAN+rVV10 search for saddles and their ends in our DFT code, with the learned potential PET-MAD choosing the steps (148 atoms): 4,828 s on 16 vCPUs (Intel Xeon).", "search for the lowest product with the learned potential PET-MAD and D3(BJ), 2 runs (148 atoms): 421 to 441 s each on 16 vCPUs (AMD EPYC).", "rev-vdW-DF2 single point in our DFT code, with a search for lower electronic states, 2 runs (126 to 140 atoms): 67 to 89 s each on 16 vCPUs (AMD EPYC).", "RPBE single point in our DFT code, with a search for lower electronic states, 2 runs (126 to 140 atoms): 58 to 67 s each on 16 vCPUs (AMD EPYC).", "HSE06-D3(BJ) single point in our DFT code, with a search for lower electronic states (140 atoms): 27 s on one H100.", "ωB97M-V single point in our DFT code, with a search for lower electronic states (140 atoms): 60 s on one H100.", "rev-vdW-DF2 single point of a molecule in our DFT code, with a search for lower electronic states, 2 runs (8 to 22 atoms): 12 to 54 s each on 8 vCPUs (AMD EPYC, AMD EPYC 9755).", "RPBE single point of a molecule in our DFT code, with a search for lower electronic states, 2 runs (8 to 22 atoms): 12 to 28 s each on 8 vCPUs (Intel Xeon).", "HSE06-D3(BJ) single point of a molecule in our DFT code, with a search for lower electronic states (22 atoms): 69 s on 16 vCPUs (Intel Xeon).", "ωB97M-V single point of a molecule in our DFT code, with a search for lower electronic states (22 atoms): 74 s on 16 vCPUs (AMD EPYC).", "HSE06-D3(BJ) single point of a molecule in our DFT code, with a search for lower electronic states (8 atoms): 13 s on 8 vCPUs (AMD EPYC).", "ωB97M-V single point of a molecule in our DFT code, with a search for lower electronic states (8 atoms): 42 s on 8 vCPUs (AMD EPYC).", "HSE06-D3(BJ) single point in our DFT code, with a search for lower electronic states (126 atoms): 378 s on 16 vCPUs (AMD EPYC).", "ωB97M-V single point in our DFT code, with a search for lower electronic states (126 atoms): 2,013 s on 16 vCPUs (AMD EPYC).", "rev-vdW-DF2 single points on 6 structures in our DFT code, with a search for lower electronic states (148 atoms): 1,872 s on 16 vCPUs (Intel Xeon).", "RPBE single points on 6 structures in our DFT code, with a search for lower electronic states (148 atoms): 389 s on 16 vCPUs (AMD EPYC).", "HSE06-D3(BJ) single points on 6 structures in our DFT code, with a search for lower electronic states (148 atoms): 4,134 s on 16 vCPUs (AMD EPYC).", "ωB97M-V single points on 6 structures in our DFT code, with a search for lower electronic states (148 atoms): 17,662 s on 16 vCPUs (Intel Xeon).", "r²SCAN+rVV10 force constants by finite differences in our DFT code, 7 runs (126 to 148 atoms): 406 to 6,016 s each on 16 vCPUs (AMD EPYC, Intel Xeon, Intel Xeon 6975P-C, Intel Xeon Platinum 8259CL).", "r²SCAN+rVV10 force constants by finite differences in our DFT code, 2 runs (8 to 22 atoms): 115 to 1,940 s each on 8 vCPUs (AMD EPYC, Intel Xeon)."]}